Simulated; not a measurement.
{"formula": "Na2LiBN2", "space_group": "C2/m", "property": "band gap", "method": {"name": "HSE06, without phonons or spin–orbit coupling, but for the values that name the coupling", "program": "dft", "known_error": "In our tests on 150 semiconductors to which it gave 1 to 4 eV, HSE06 missed the measured gap by 0.3 eV on average, and was up to about 1 eV too narrow in ionic ones."}, "notes": ["Coordinates of k are in the reciprocal axes of the conventional cell."], "values": {"band_gap_eV": 3.1, "gap_type": "indirect", "valence_top_at": "zone-boundary point k = (1, 0, 0)", "conduction_bottom_at": "Γ", "least_direct_gap_eV": 3.3, "least_direct_gap_at": "Γ", "band_gap_with_spin_orbit_eV": 3.1}, "structure": {"cell": {"a": 9.856, "b": 3.841, "c": 8.651, "beta": 120.2}, "sites": [["Na", "4i", 0.1052, 0, 0.3896], ["Na", "4i", 0.2825, 0, 0.7999], ["Li", "4i", 0.3423, 0, 0.1299], ["B", "2a", 0, 0, 0], ["B", "2d", 0, 0.5, 0.5], ["N", "4i", 0.0953, 0, 0.9304], ["N", "4i", 0.3453, 0, 0.3841]], "relaxed_in": "r²SCAN", "starting_structure": "a calculated one, made by putting other elements into a structure from the Materials Project or the Crystallography Open Database and relaxing it with the learned potential PET-OMat"}, "ground_state": {"method": "r²SCAN", "program": "dft", "energy_above_hull_meV_per_atom": 31, "band_gap_eV": 2.44, "magnetic_order": "none"}, "notes_on_the_results": {"notes": ["Spin–orbit coupling doesn't change the gap in r²SCAN on this structure, and so is taken not to change HSE06's."]}, "run_times": {"this_property": ["HSE06 single point with band energies (12 atoms, 81 k-points, bands at 5 k-points): 8 s on 16 vCPUs (AMD EPYC).", "r²SCAN+SOC single point with band energies (12 atoms, 72 k-points, with a search for the band edges over many further k-points): 4 s on 16 vCPUs (AMD EPYC).", "Together these used 3.2 vCPU-minutes.", "Of these, the runs added for a study of the band edges with spin–orbit coupling (methods run: r²SCAN+SOC) used 64 vCPU-seconds.", "A calculation may also rest on runs that weren't added for it."]}}